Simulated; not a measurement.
{"formula": "NbO2I", "space_group": "Pnma", "property": "lattice thermal conductivity", "of": {"temperature_K": 600}, "method": {"name": "the phonons' Boltzmann equation with three-phonon, four-phonon and isotope scattering, and wave-like tunnelling between branches, on forces from r²SCAN+rVV10", "program": "The DFT code, phono3py 4.13 and FourPhonon 1.3, with our own scripts for the force constants", "known_error": "In our test of r²SCAN+rVV10 near 300 K on 14 crystals of layers or chains, and none of molecules, it was typically a factor of 1.4 from the measured value, and mostly too high."}, "notes": ["The crystal is taken as perfectly ordered, and any mixing of its elements on one kind of site, as in a solid solution, would usually lower the conductivity, and greatly if their masses differ widely.", "The conductivity is a mean over directions, for the perfect lattice as it is at 0 K, whether or not that survives to this temperature.", "The force constants were fitted to the forces in 86 randomly displaced supercells, with Born charges found by perturbation theory with r²SCAN.", "Across weak bonds the value is the least sure: in three layered crystals, other random supercells moved it by 11 to 24%, and the ratio of the best direction to the worst by up to 37%.", "The strongest bonds set the cubic forces' share, which says little of a loosely held atom.", "The carriers' medians are weighted by the heat that each mode carries, and that of the free path needn't be the product of the other two. These medians follow whichever modes still carry the heat, so more scattering can raise them.", "The carriers' speed along a direction is only its part that way, and the figures that name no direction are of the mean.", "Branches are counted from the lowest at each wavevector.", "The phonons' mesh has 507 wavevectors, and a listed mode's share of the heat is that of all its equivalent wavevectors together. The modes nearest Γ also stand for the longer waves that the mesh misses, so their shares, and those of the lowest frequencies, depend on the mesh.", "Tunnelling between branches is in the conductivity, and is left out of the shares of the heat and of the medians.", "Wavevectors q are in the reciprocal axes of the conventional cell.", "The values leave out spin–orbit coupling.", "The remaining notes are on the crystal's structure and ground state.", "The gap in r²SCAN+rVV10 is typically 20 to 30% too narrow, by our tests."], "caution": "Some of these results are doubtful; see the notes after them.", "structure": {"cell": {"a": 20.953, "b": 3.763, "c": 3.917}, "sites": [["Nb", "4c", 0.0662, 0.25, 0.0473], ["O", "4c", 0.0723, 0.25, 0.5041], ["O", "4c", 0.4679, 0.25, 0.4948], ["I", "4c", 0.3251, 0.25, 0.4984]], "relaxed_in": "r²SCAN+rVV10", "starting_structure": "a calculated one from the Materials Project"}, "values": {"conductivity_W_per_m_K": 4.2, "conductivity_by_axis_W_per_m_K": {"a": 0.7, "b": 5.6, "c": 6.2}, "isotopically_pure_conductivity_W_per_m_K": 4.2, "conductivity_in_100_nm_grains_W_per_m_K": 3.5, "conductivity_by_axis_within_one_100_nm_grain_W_per_m_K": {"a": 0.45, "b": 4.5, "c": 5.5}, "frequency_below_which_heat_is_carried_in_100_nm_grains_cm-1": {"50%": 86, "90%": 713}, "percent_of_heat_by_the_lowest_three_branches_in_100_nm_grains": 25, "lattice_thermal_diffusivity_mm2_per_s": 2.1, "isochoric_heat_capacity_MJ_per_m3_K": 2.01, "heat_carriers": {"median_free_path_nm": 9.4, "median_speed_km_per_s": 2.4, "median_lifetime_ps": 4.9, "percent_of_heat_capacity_that_carries_half_the_heat": 4.9}, "heat_carriers_along_the_best_direction": {"median_speed_km_per_s": 2.4, "median_lifetime_ps": 2.3, "percent_of_heat_capacity_that_carries_half_the_heat": 3.9}, "heat_carriers_along_the_worst_direction": {"median_speed_km_per_s": 1.5, "median_lifetime_ps": 36, "percent_of_heat_capacity_that_carries_half_the_heat": 0.06}, "frequency_below_which_heat_is_carried_cm-1": {"50%": 69, "90%": 683}, "percent_of_heat_by_frequency_cm-1": {"0 to 100": 62, "100 to 200": 11, "200 to 300": 10, "300 to 400": 2, "400 to 500": 1, "500 to 600": 2, "600 to 700": 3, "700 to 800": 5, "over 800": 4}, "percent_of_heat_by_branch": {"1": 12, "2": 12, "3": 7, "4": 7, "5": 10, "6": 7, "7 to 48": 46}, "modes_that_carry_the_most_heat": [{"branch": 2, "at": "q = (0, 0, 1/13)", "equivalent_wavevectors": 2, "frequency_cm-1": 16, "speed_km_per_s": 2.3, "lifetime_ps": 110, "percent_of_heat": 1.7}, {"branch": 5, "at": "q = (1/3, 1/13, 0)", "equivalent_wavevectors": 4, "frequency_cm-1": 41, "speed_km_per_s": 5.1, "lifetime_ps": 13, "percent_of_heat": 1.6}, {"branch": 2, "at": "q = (1/3, 1/13, 0)", "equivalent_wavevectors": 4, "frequency_cm-1": 19, "speed_km_per_s": 2.2, "lifetime_ps": 65, "percent_of_heat": 1.5}, {"branch": 5, "at": "q = (1/3, 1/13, 1/13)", "equivalent_wavevectors": 8, "frequency_cm-1": 46, "speed_km_per_s": 4.1, "lifetime_ps": 11, "percent_of_heat": 1.5}, {"branch": 2, "at": "q = (0, 1/13, 0)", "equivalent_wavevectors": 2, "frequency_cm-1": 17, "speed_km_per_s": 2.4, "lifetime_ps": 86, "percent_of_heat": 1.4}, {"branch": 6, "at": "q = (1/3, 1/13, 1/13)", "equivalent_wavevectors": 8, "frequency_cm-1": 48, "speed_km_per_s": 3.9, "lifetime_ps": 11, "percent_of_heat": 1.1}, {"branch": 5, "at": "q = (0, 1/13, 0)", "equivalent_wavevectors": 2, "frequency_cm-1": 39, "speed_km_per_s": 5.3, "lifetime_ps": 13, "percent_of_heat": 1.1}, {"branch": 1, "at": "q = (1/3, 0, 0)", "equivalent_wavevectors": 2, "frequency_cm-1": 8, "speed_km_per_s": 1.5, "lifetime_ps": 210, "percent_of_heat": 1.0}], "heat_capacity_weighted_anharmonic_linewidth_percent_of_frequency": 3.7, "cubic_forces_at_classical_thermal_displacements_percent_of_harmonic": 20, "four_phonon_percent_of_heat_carrying_phonons_scattering": 13, "tunnelling_percent_of_conductivity": 6}, "ground_state": {"method": "r²SCAN+rVV10", "program": "dft", "energy_above_hull_meV_per_atom": 0, "magnetic_order": "none"}, "notes_on_the_results": {"notes": ["The conductivity would be 18% higher without four-phonon scattering, and 5% lower in the relaxation-time approximation.", "Our own correction for the longest sound waves, which phono3py's mesh samples poorly, gives 7% of the conductivity.", "The grains' walls are taken to scatter every phonon. The conductivity in grains includes 0.27 W/(m K) of tunnelling, which was calculated again with the walls' scattering added to the modes' widths. The values by axis within one grain include tunnelling.", "Tunnelling isn't calculated again for the mean values without four-phonon scattering and with one isotope of each element, but is held at 0.27 W/(m K).", "By the fitted force constants, the lowest optical mode at Γ is 18 cm⁻¹, moving the atoms mostly along c, with 46% of its kinetic energy on I, 40% on Nb and 14% on O; and the lowest mode of the waves that double the cell, at q = (1/2, 0, 0), is 12 cm⁻¹, moving the atoms mostly along c, with 49% of its kinetic energy on I, 38% on Nb and 13% on O. Under 40 cm⁻¹ the fit can be off by tens of cm⁻¹, and can hide a weak instability. A mode can be low because its atoms are heavy, so these shares needn't show which atom is held most loosely.", "In its harmonic spectrum, by frozen waves, a mode at Γ or on the zone's boundary is too soft, beside the calculation's noise, to be sure of its frequency or that it's real."]}, "run_times": {"this_property": ["Drawing of randomly displaced supercells: 2 s on 4 vCPUs (AMD EPYC).", "r²SCAN+rVV10 single point, 90 runs: from 7 s (48 atoms, 6 k-points) to 54 s (80 atoms, 18 k-points) on 16 vCPUs (AMD EPYC), summing to 23 min.", "r²SCAN DFPT permittivity and Born charges with their ground state (16 atoms, 64 k-points, further k-points of its own for the field's response): 74 s on 16 vCPUs (AMD EPYC).", "phono3py and FourPhonon, phonon Boltzmann transport with three-phonon scattering and randomly sampled four-phonon processes, after a fit of force constants to given forces (16 atoms, 507 three-phonon q-points): 6.2 min on 16 vCPUs (AMD EPYC).", "Together these used 8.3 vCPU-hours."]}}